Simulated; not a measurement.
{"formula": "Ag2BiAsTe4", "space_group": "P2/m", "property": "orbital make-up of the electronic states", "method": {"name": "r²SCAN+rVV10, with Löwdin's projections of the states", "program": "our DFT code", "known_error": "In our tests on 61 crystals, our DFT code and VASP agreed within 0.05 eV on a centre and 1 point on a share nine times in ten, but another choice of orbitals often changes a share by 10 to 60% of itself, and typically moves a centre by 0.1 eV, or by 0.3 for an early metal's d and 0.7 for a metal's p."}, "notes": ["Our DFT code projects the states on free atoms' orbitals, made orthogonal by Löwdin's method, and our own script averages over energy, so counts and shares are approximate.", "A shell's centre is the mean energy of the middle 80% of its filled states, over all its element's atoms, and its marks are the means around their 10% and 90% points. Its count includes its share of the bonds, so a formally empty shell has one too.", "Energies are from the Fermi level, and states are counted down to −12 eV, or −17 for Bi 6s, Bi 6p, As 4s, As 4p, Te 5s and Te 5p. A shell may have gaps between its marks, so its centre is a mean and needn't be a level. Weight in a distant band can pull a mark far out, and the centre too.", "Densities of states are of both spins, and are converged to about 5%, except beside narrow peaks and in dips. Those at the Fermi level are averaged over about 0.1 eV, so beside a steep edge they take in its tail.", "The rest of the states lies in shells that aren't named, such as most elements' outer s, or in no orbital, as between the atoms. Most metals' empty p shells aren't projected on, so their neighbours' counts and shares take in part of that weight.", "These states are calculated without spin–orbit coupling, which would split Bi 6p and Te 5p.", "The remaining notes are on the crystal's structure and ground state.", "r²SCAN+rVV10 puts Cu's and Ag's filled d levels too high, so such a compound's gap is typically 0.6 to 1.1 eV too narrow, and can close."], "values": {"filled_shells": {"Ag 4d": {"electrons_per_atom": 9.9, "centre_eV": -4.31, "lower_mark_eV": -5.0, "upper_mark_eV": -3.0}, "Bi 6s": {"electrons_per_atom": 2.0, "centre_eV": -10.96, "lower_mark_eV": -13.3, "upper_mark_eV": -4.4}, "Bi 6p": {"electrons_per_atom": 2.6, "centre_eV": -3.97, "lower_mark_eV": -9.8, "upper_mark_eV": -1.4}, "As 4s": {"electrons_per_atom": 2.0, "centre_eV": -10.75, "lower_mark_eV": -13.3, "upper_mark_eV": -4.0}, "As 4p": {"electrons_per_atom": 3.0, "centre_eV": -3.78, "lower_mark_eV": -8.4, "upper_mark_eV": -1.7}, "Te 5s": {"electrons_per_atom": 1.9, "centre_eV": -11.27, "lower_mark_eV": -12.9, "upper_mark_eV": -7.1}, "Te 5p": {"electrons_per_atom": 4.4, "centre_eV": -2.9, "lower_mark_eV": -5.7, "upper_mark_eV": -0.7}}, "states_at_the_fermi_level_per_eV_per_atom": 0.18, "mean_states_per_eV_per_atom_in_ranges_from_the_fermi_level": {"−1.5 to 0 eV": 0.55, "−0.3 to 0 eV": 0.27, "0 to 0.3 eV": 0.089, "0 to 1.5 eV": 0.34}, "shares_at_the_fermi_level_percent": {"Te 5p": 60, "As 4p": 11, "Ag 4d": 8, "Bi 6s": 4, "Bi 6p": 3, "Te 5s": 2, "As 4s": 2, "the rest": 10}, "states_at_the_fermi_level_per_eV_per_atom_of_its_element": {"Ag 4d": 0.056, "Bi 6s": 0.061, "Bi 6p": 0.045, "As 4s": 0.026, "As 4p": 0.16, "Te 5s": 0.007, "Te 5p": 0.21}}, "structure": {"cell": {"a": 7.286, "b": 4.275, "c": 7.422, "beta": 109.68}, "sites": [["Ag", "1a", 0, 0, 0], ["Ag", "1f", 0, 0.5, 0.5], ["Bi", "1e", 0.5, 0.5, 0], ["As", "1g", 0.5, 0, 0.5], ["Te", "2m", 0.2391, 0, 0.733], ["Te", "2n", 0.2483, 0.5, 0.263]], "relaxed_in": "r²SCAN+rVV10", "starting_structure": "a calculated one from the Alexandria database"}, "ground_state": {"method": "r²SCAN+rVV10", "program": "our DFT code", "energy_above_hull_meV_per_atom": 43, "magnetic_order": "none"}, "notes_on_the_results": {"notes": ["Within 1.5 eV of the Fermi level the density of states, per eV and atom and averaged over about 0.1 eV, is highest (0.68) at −1.15 eV. Within 1.5 eV of the Fermi level it is lowest (0.085) at +0.15 eV."]}, "run_times": {"this_property": ["Our DFT code, r²SCAN+rVV10 single point with density of states (8 atoms, 200 k-points, 1,500-point k-mesh for the density of states): 42 s on 16 vCPUs (AMD EPYC)."]}}